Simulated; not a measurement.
{"formula": "Pt6CuSn", "space_group": "P4/mmm", "property": "Mössbauer parameters", "of": {"nucleus": "119Sn"}, "method": {"name": "r²SCAN", "program": "dft", "known_error": "In our tests its isomer shifts missed 27 measured ones by 0.12 mm/s on average, and its splittings were typically a quarter off, and too large for tin(II)."}, "notes": ["The parameters are for atoms at rest. Velocities are for the γ ray of 23.87 keV. The splitting has the sign of eQVzz, for the excited level's tabulated quadrupole moment Q of −132 mb (Stone, IAEA, INDC(NDS)-0833, 2021).", "The isomer shift is against CaSnO₃ or SnO₂, from the density at the nucleus by a straight line that is fitted to the measured shifts of 27 sites. How well it ranks similar crystals hasn't been tested.", "Spin–orbit coupling is left out, which can move the gradients at and beside Pt and Sn. In our tests it moved some heavy elements' by next to nothing, and Bi's in Bi₂Se₃ by over half."], "values": {"sites": {"Sn": {"isomer_shift_mm_per_s": 1.33, "quadrupole_splitting_mm_per_s": -0.05, "Vzz_1e21_V_per_m2": 0.56, "asymmetry": 0, "Vzz_axis": "along c"}}}, "structure": {"cell": {"a": 3.952, "c": 7.872}, "sites": [["Pt", "1a", 0, 0, 0], ["Pt", "1b", 0, 0, 0.5], ["Pt", "4i", 0, 0.5, 0.2396], ["Cu", "1c", 0.5, 0.5, 0], ["Sn", "1d", 0.5, 0.5, 0.5]], "relaxed_in": "r²SCAN", "starting_structure": "a calculated one from the Alexandria database"}, "ground_state": {"method": "r²SCAN", "program": "dft", "energy_above_hull_meV_per_atom": 37, "magnetic_order": "none"}, "notes_on_the_results": {"notes": ["By Löwdin's projections, Sn's valence shell holds 1.42 s and 2.63 p electrons, of which the p orbital along the axis of Vzz holds 0.89 electrons, and the two across it 0.87 each on average. These counts move charge from anions to cations, so they compare only between sites with like neighbours, and to about 0.03 electron. In our tests an imbalance of under 0.2 electron followed the gradient poorly. In a few test crystals an s electron was worth about +3.6 mm/s of shift, and a p electron −0.4."]}, "run_times": {"this_property": ["r²SCAN single point with electric field gradients (8 atoms, 3,150 k-points): 15 s on 16 vCPUs (AMD EPYC).", "r²SCAN single point with electric field gradients (8 atoms, 1,536 k-points): 48 s on 4 vCPUs (Intel Xeon).", "r²SCAN single point (8 atoms, 810 k-points): 40 s on 4 vCPUs (Intel Xeon).", "Together these used 9.9 vCPU-minutes."]}}